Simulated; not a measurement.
{"formula": "Sc7Ga2Te2", "space_group": "Imm2", "property": "orbital make-up of the electronic states", "method": {"name": "r²SCAN, with Löwdin's projections of the states", "program": "our DFT code", "known_error": "In our tests on 61 crystals, our DFT code and VASP agreed within 0.05 eV on a centre and 1 point on a share nine times in ten, but another choice of orbitals often changes a share by 10 to 60% of itself, and typically moves a centre by 0.1 eV, or by 0.3 for an early metal's d and 0.7 for a metal's p."}, "notes": ["Our DFT code projects the states on free atoms' orbitals, made orthogonal by Löwdin's method, and our own script averages over energy, so counts and shares are approximate.", "A shell's centre is the mean energy of the middle 80% of its filled states, over all its element's atoms, and its marks are the means around their 10% and 90% points. Its count includes its share of the bonds, so a formally empty shell has one too.", "Energies are from the Fermi level, and states are counted down to −17 eV. A shell may have gaps between its marks, so its centre is a mean and needn't be a level. Weight in a distant band can pull a mark far out, and the centre too.", "Densities of states are of both spins, and are converged to about 5%, except beside narrow peaks and in dips. Those at the Fermi level are averaged over about 0.1 eV, so beside a steep edge they take in its tail.", "The rest of the states lies in shells that aren't named, such as most elements' outer s, or in no orbital, as between the atoms. Most metals' empty p shells aren't projected on, so their neighbours' counts and shares take in part of that weight.", "The d shell of Sc is wide enough to take in part of the neighbours' states, so its weight in the filled states and at the Fermi level can be too high.", "These states are calculated without spin–orbit coupling, which would split Te 5p."], "caution": "The crystal's structure or ground state is in some doubt; see the notes after the results.", "values": {"filled_shells": {"Sc 3d": {"electrons_per_atom": 1.9, "centre_eV": -1.51, "lower_mark_eV": -5.2, "upper_mark_eV": -0.2}, "Ga 4s": {"electrons_per_atom": 1.3, "centre_eV": -6.52, "lower_mark_eV": -7.3, "upper_mark_eV": -4.5}, "Ga 4p": {"electrons_per_atom": 2.9, "centre_eV": -1.83, "lower_mark_eV": -3.7, "upper_mark_eV": -0.9}, "Te 5s": {"electrons_per_atom": 1.7, "centre_eV": -12.72, "lower_mark_eV": -13.1, "upper_mark_eV": -11.4}, "Te 5p": {"electrons_per_atom": 4.6, "centre_eV": -4.45, "lower_mark_eV": -5.6, "upper_mark_eV": -2.7}}, "states_at_the_fermi_level_per_eV_per_atom": 0.58, "mean_states_per_eV_per_atom_in_ranges_from_the_fermi_level": {"−1.5 to 0 eV": 0.72, "−0.3 to 0 eV": 0.62, "0 to 0.3 eV": 0.72, "0 to 1.5 eV": 0.92}, "shares_at_the_fermi_level_percent": {"Sc 3d": 84, "Ga 4p": 5, "Te 5p": 1, "the rest": 9}, "states_at_the_fermi_level_per_eV_per_atom_of_its_element": {"Sc 3d": 0.77, "Ga 4s": 0.01, "Ga 4p": 0.15, "Te 5s": 0.004, "Te 5p": 0.048}}, "structure": {"cell": {"a": 4.068, "b": 13.849, "c": 8.897}, "sites": [["Sc", "2a", 0, 0, 0], ["Sc", "4d", 0, 0.1316, 0.4001], ["Sc", "4d", 0, 0.315, 0.6136], ["Sc", "4d", 0, 0.3531, 0.2472], ["Ga", "4d", 0, 0.2314, 0.9227], ["Te", "2a", 0, 0, 0.6576], ["Te", "2b", 0, 0.5, 0.7593]], "relaxed_in": "r²SCAN", "starting_structure": "a calculated one from the Alexandria database"}, "ground_state": {"method": "r²SCAN", "program": "our DFT code", "energy_above_hull_meV_per_atom": 18, "magnetic_order": "antiferromagnetic"}, "notes_on_the_results": {"notes": ["Within 1.5 eV of the Fermi level the density of states, per eV and atom and averaged over about 0.1 eV, is highest (1.39) at +0.65 eV. It stays above half of that from +0.12 to +1.18 eV. Within 1.5 eV of the Fermi level it is lowest (0.26) at −1.00 eV.", "The remaining notes are on the crystal's structure and ground state.", "DFT often gives a metal weak moments that the real one lacks, so this one's may not be real."]}, "run_times": {"this_property": ["Our DFT code, r²SCAN single point with density of states, with its SCF unconverged (22 atoms, 9×9×9 k-mesh, 17×17×17 k-mesh for the density of states, spin-polarised): 2.1 h on 16 vCPUs (AMD EPYC).", "Our DFT code, r²SCAN single point with density of states (22 atoms, 9×9×9 k-mesh, 17×17×17 k-mesh for the density of states, spin-polarised): 56 min on 32 vCPUs (Intel Xeon).", "Together these used 63 vCPU-hours."]}}